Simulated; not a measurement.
{"material": "A free film of tetragonal (P4₂/nmc) Hf0.5Zr0.5O2 with (001) faces, 2 layers of cations thick, at its crystal's own lattice, bare", "series": ["A free film of tetragonal (P4₂/nmc) Hf0.5Zr0.5O2 with (001) faces, at its crystal's own lattice, bare. What changes is the thickness.", "A free film of a compound in the phase tetragonal (P4₂/nmc) with (001) faces, 2 layers of cations thick, at its crystal's own lattice, bare. What changes is the compound.", "A free film of Hf0.5Zr0.5O2 with faces that come from the fluorite cube's {100}, 2 layers of cations thick, at its crystal's own lattice, bare. What changes is the phase and its face.", "A free film of tetragonal (P4₂/nmc) Hf0.5Zr0.5O2 with (001) faces, 2 layers of cations thick, bare. What changes is the strain.", "A free film of tetragonal (P4₂/nmc) Hf0.5Zr0.5O2 with (001) faces, 2 layers of cations thick, at its crystal's own lattice, with both faces ended alike. What changes is the ending."], "method": "Plane-wave PAW DFT in VASP 6.6.1, with static nuclei and a 600 eV cutoff, on a neutral periodic film of Zr2Hf2O8 with 14 Å of vacuum and a dipole correction. It was cut from the crystal's r²SCAN+rVV10 structure (indexed on a cell of 3.580, 3.580 and 5.181 Å at 90.0°, 90.0° and 90.0°), with a face of 5.063 × 5.063 Å at 90.0°. Hf and Zr fill alternate planes, which cross the film. Energies are on a 2×2 k-mesh that is shifted off Γ. Levels are on a 2×2 one with Γ, which can miss a band's edge, and so are HSE06's energies, as differences from r²SCAN+rVV10's. One-shot HSE06 is HSE06's energy and levels on r²SCAN+rVV10's orbitals, without self-consistency. There is no vibrational energy, substrate or electrode. The learned potential PET-MAD, with an electrostatic term of ours, relaxed 149 arrangements of a face on 1 cut between the layers of cations, with the inside held, and then 10 whole films. With its steps, r²SCAN+rVV10 relaxed 4 structures, and this is the lowest that keeps the phase. The others ended +0.00, +0.00 and +0.00 eV from it. No larger cell was searched, and no other phase unless the film fell into it. It was held to the symmetry that it was cut with. The other functionals' values are single points on that structure and on its crystal's. By our own marks, a film keeps its phase if at most a twentieth of its middle layers' bonds break, as few are new, and as vectors they lie within 0.3 Å of the crystal's on average, and keep 40% of the differences between their lengths. A bond that moves by over 1.2 Å counts as broken.", "known_errors": ["r²SCAN+rVV10's bare surface energies, as means over Wulff shapes, against 17 measured on oxides, nearly all by calorimetry on powders: 28% off on average (our mark is 25%), and 7 are too large in size; the changes between them are 79% off (mark 50%), and 37 of 49 go the right way. This missed our marks. The measurements disagree too: monoclinic ZrO2 has 3.45 J/m² by its heat of solution (Radha et al., 2009), and 1.93 by that of adsorbing water (Drazin and Castro, 2015).", "r²SCAN+rVV10's shifts of the outer atoms, against 18 from diffraction on TiO2, Al2O3, MgO and ZnO: 64% off on average (our mark is 40%), and 12 are too large in size; 16 of 18 have the right sign. This missed our marks.", "The crystals' ionisation energies in HSE06, one-shot or self-consistent, against 9 from photoemission on oxides and GaN: 7% off on average (our mark is 10%), and 3 are too large in size; the changes between them are 71% off (mark 50%), and 24 of 27 go the right way. This missed our marks.", "A search with twice the effort, from another seed, found a lower form, by over 0.02 J/m², in 0 of 40 bare films that keep their phase. The largest gain was 0.00 J/m², or 0% of their mean surface energy.", "The records give the forms so found, but a film with no such start may have missed as much.", "In PBEsol, Quantum ESPRESSO's energies for each area differ from VASP's by 1.1% on average, in 82 of our bare films.", "On average over the 306 of our bare Hf0.5Zr0.5O2 films that had both, one-shot HSE06 differs from self-consistent HSE06 by 0.2% in the energy for each area, +0.05 eV (+0.6%) in the ionisation energy and +0.13 eV (+2.4%) in the gap."], "thickness_at_the_crystal's_density_nm": 0.52, "r²SCAN+rVV10_phase": "Of the 16 bonds that its middle has as cut, it has broken 0, and it has made 0 new. As vectors they lie 0.27 Å from the crystal's, and have 178% of the differences between their lengths. The coordination there is 4.5. So it keeps its phase, but only while its symmetry is held.", "energies": {"about": "The film's energy over that of its crystal, for the area of its two faces, so it's their mean.", "surface_energy_J_per_m2": {"r²SCAN+rVV10": 1.565, "r²SCAN": 1.318, "PBEsol": 1.279, "LDA": 1.568, "one-shot HSE06": 1.179, "HSE06": 1.181, "spread_as_percent_of_the_main_value": 25}, "the_compound's_usual_phase": "monoclinic (P2₁/c)", "the_film's_energy_over_that_phase's_crystal_meV_per_cation": {"r²SCAN+rVV10": 1346.8, "r²SCAN": 1168.2, "PBEsol": 1130.2, "LDA": 1338.5, "one-shot HSE06": 1069.0, "HSE06": 1069.0}, "its_own_crystal's_part_of_that_meV_per_cation": {"r²SCAN+rVV10": 94.5, "r²SCAN": 113.7, "PBEsol": 106.7, "LDA": 84.5, "one-shot HSE06": 125.5, "HSE06": 124.3}}, "r²SCAN+rVV10_stress": {"about": "The film's stress beyond its crystal's, as the mean of its two faces. It's positive where a face would shrink, and x is along the cell's first axis.", "surface_stress_N_per_m": {"xx": 1.77, "yy": 1.66, "xy": -5.65}}, "levels_eV": {"the_top's_vacuum_over_the_bottom's": {"r²SCAN+rVV10": 0.0, "r²SCAN": 0.0, "PBEsol": 0.0, "LDA": 0.0, "HSE06": 0.0}, "about_the_edges": "Against the vacuum beside each face. The film's own edges are its last filled and first empty levels, wherever in the film they lie. The crystal's edges are those of the bulk, placed by the mean potential at the middle layers' cations, so they leave out surface states and confinement.", "the_film's_own_edges": {"r²SCAN+rVV10": {"top": {"ionisation_energy": 7.55, "electron_affinity": 3.22}, "bottom": {"ionisation_energy": 7.55, "electron_affinity": 3.22}, "gap": 4.32}, "one-shot HSE06": {"top": {"ionisation_energy": 8.32, "electron_affinity": 2.77}, "bottom": {"ionisation_energy": 8.32, "electron_affinity": 2.77}, "gap": 5.55}, "HSE06": {"top": {"ionisation_energy": 8.28, "electron_affinity": 2.84}, "bottom": {"ionisation_energy": 8.28, "electron_affinity": 2.84}, "gap": 5.44}}, "the_crystal's_edges": {"r²SCAN+rVV10": {"top": {"ionisation_energy": 7.48, "electron_affinity": 2.67}, "bottom": {"ionisation_energy": 7.48, "electron_affinity": 2.67}, "gap": 4.81}, "one-shot HSE06": {"top": {"ionisation_energy": 8.21, "electron_affinity": 2.17}, "bottom": {"ionisation_energy": 8.21, "electron_affinity": 2.17}, "gap": 6.03}, "HSE06": {"top": {"ionisation_energy": 8.2, "electron_affinity": 2.27}, "bottom": {"ionisation_energy": 8.2, "electron_affinity": 2.27}, "gap": 5.94}}}, "r²SCAN+rVV10_structure": {"about": "Coordinations are Hoppe's effective ones, with their weighted bond lengths. An anion's charge is Bader's, with its hydrogens'. A face's anions are those down to 1.2 Å under its outer layer of cations.", "space_group_within_0.05_A": "P2/c", "its_cut_leaves_two_like_faces": true, "the_crystal": {"coordination": 6.7, "bond_A": 2.15, "bader_charge_e": 2.68, "anions": ["8 O on 4 cations at 2.22 Å, -1.34 e"]}, "layers_of_cations_from_the_top": {"coordination": [4.5, 4.5], "bond_A": [2.028, 2.028], "bader_charge_e": [2.59, 2.59]}, "spacings_between_them_A": [2.68], "their_changes_from_the_crystal's_percent": [3.5], "each_face's_anions_and_any_foreign_ones_inside": {"top": ["2 O on 2 cations at 2.01 Å, -1.27 e", "2 O on 3 cations at 2.12 Å, -1.32 e"], "bottom": ["2 O on 2 cations at 2.01 Å, -1.27 e", "2 O on 3 cations at 2.12 Å, -1.32 e"]}, "cell_A": [[5.063, 0.0, 0.0], [0.0, 5.063, 0.0], [0.0, 0.0, 18.5]], "fractional_positions": {"O": "0.2515 0.7670 0.6215; 0.7485 0.2330 0.6215; 0.2395 0.2791 0.5250; 0.7605 0.7209 0.5250; 0.2395 0.7791 0.4750; 0.7605 0.2209 0.4750; 0.7485 0.7330 0.3785; 0.2515 0.2670 0.3785", "Zr": "0.5000 0.5000 0.5779; 0.5000 0.0000 0.4221", "Hf": "0.0000 0.0000 0.5670; 0.0000 0.5000 0.4330"}}, "run_times": ["a crystal's r²SCAN+rVV10 relaxation in VASP, with steps from PET-MAD, 6 runs (12 to 24 atoms): 246 to 776 s each on 16 vCPUs (AMD EPYC, Intel Xeon).", "a search of the faces with the learned potential PET-MAD, 2 runs (12 atoms): 76 to 249 s each on 16 vCPUs (Intel Xeon).", "a film's r²SCAN+rVV10 relaxation in VASP, with steps from PET-MAD, 4 runs (12 atoms): 144 to 328 s each on 8 vCPUs (AMD EPYC, Intel Xeon).", "a film's single points in VASP, in r²SCAN+rVV10, r²SCAN, PBEsol and the LDA, with Bader's charges by critic2 (12 atoms): 194 s on 8 vCPUs (AMD EPYC).", "a film's one-shot HSE06 single point in VASP, after one in r²SCAN+rVV10 (12 atoms): 88 s on 16 vCPUs (AMD EPYC).", "a film's HSE06 single point in VASP, after one in r²SCAN+rVV10 (12 atoms): 270 s on 16 vCPUs (AMD EPYC).", "a crystal's single points in VASP, in r²SCAN+rVV10, r²SCAN, PBEsol and the LDA, with Bader's charges by critic2 (12 atoms): 248 s on 8 vCPUs (AMD EPYC).", "a crystal's one-shot HSE06 single point in VASP, after one in r²SCAN+rVV10, 3 runs (12 atoms): 81 to 210 s each on 8 vCPUs (AMD EPYC, Intel Xeon).", "a crystal's HSE06 single point in VASP, after one in r²SCAN+rVV10 (12 atoms): 675 s on 16 vCPUs (Intel Xeon).", "a crystal's single points in VASP, in r²SCAN+rVV10, r²SCAN, PBEsol and the LDA, with Bader's charges by critic2, 2 runs (12 atoms): 173 to 322 s each on 16 vCPUs (AMD EPYC).", "a crystal's HSE06 single point in VASP, after one in r²SCAN+rVV10, 2 runs (12 atoms): 929 to 1,225 s each on 32 vCPUs (AMD EPYC)."]}